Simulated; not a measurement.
{"formula": "MgTa2Ir3Sb3", "space_group": "Cc", "property": "point defect", "of": {"defect": "N on Sb's site", "site": ["Sb", "4a", 0.2662, 0.4198, 0.7488]}, "method": {"name": "r²SCAN supercell at one k-point, searched from several starting structures in PBEsol, corrected for its size, and set against HSE06's band edges", "program": "VASP 6.6.1, with our DFT code for the band edges and the permittivity, and pydefect 0.10.1 for the correction"}, "notes": ["N₂ is taken as no richer than at 1000 K and 1 bar, and all else is at 0 K."], "caution": "The crystal's structure or ground state is in some doubt; see the notes after the results.", "values": {"host_band_gap_eV": 1.52, "stable_charges": [0, -1, -2, -4], "further_charges_may_be_stable": true, "transition_levels": [{"charges": "0/-1", "above_valence_band_eV": 0.12, "below_conduction_band_eV": 1.41}, {"charges": "-1/-2", "above_valence_band_eV": null, "below_conduction_band_eV": null}, {"charges": "-2/-4", "above_valence_band_eV": null, "below_conduction_band_eV": null}], "formation_energy_with_fermi_level_at_valence_band_top_eV": {"0": 6.74, "-1": 6.85, "-2": null, "-3": 8.08, "-4": 8.92}, "formation_energy_with_fermi_level_in_mid_gap_eV": null, "growth_for_these_energies": {"favours_the_defect": "most", "chemical_potentials_from_elements_at_0_K_eV": {"N": -1.79, "Sb": -0.35}, "in_equilibrium_with": ["solid TaIr₃ from the Materials Project", "solid IrSb₂ from the Materials Project", "solid Mg₂TaN₃ (structure by analogy)", "solid MgTa₂N₃ from the Materials Project"]}, "capture_of_a_carrier": {"charge_before": -4, "captures": "hole", "zero_phonon_line_eV": 0.84, "relaxation_energy_eV": 0.07, "mean_phonon_energy_meV": null, "huang_rhys_factor": null, "classical_barrier_to_nonradiative_capture_eV": null, "emission_peak_if_radiative_eV": 0.76, "emission_width_at_300_K_eV": 0.14}}, "structure": {"cell": {"a": 7.608, "b": 13.17, "c": 7.614, "beta": 109.51}, "sites": [["Mg", "4a", 0, 0.0856, 0], ["Ta", "4a", 0.0027, 0.2517, 0.5052], ["Ta", "4a", 0.0048, 0.4168, 0.0051], ["Ir", "4a", 0.3644, 0.4065, 0.1145], ["Ir", "4a", 0.3721, 0.2402, 0.6373], ["Ir", "4a", 0.3969, 0.0833, 0.1368], ["Sb", "4a", 0.2417, 0.0774, 0.7565], ["Sb", "4a", 0.2508, 0.2468, 0.2578], ["Sb", "4a", 0.2662, 0.4198, 0.7488]], "relaxed_in": "r²SCAN", "starting_structure": "a calculated one from the Open Quantum Materials Database"}, "ground_state": {"method": "r²SCAN", "program": "our DFT code", "energy_above_hull_meV_per_atom": 0, "magnetic_order": "none"}, "notes_on_the_results": {"notes": ["Charges from +2 to −4 were calculated, in a supercell of 54 atoms whose images lie 9.8 Å apart. There, at one mean-value k-point, away from Γ, VASP relaxed 35 defect structures with PBEsol, and then, with r²SCAN, the best at each charge that the defect held. A relaxation stops, often at its first step in the second functional, once it is predicted to gain under 4 meV more in the first or 8 meV in the second, and that gain is counted. One that runs out of steps may have up to 50 meV left. The size correction (after Kumagai and Oba) uses a static permittivity of 22 to 23 by axis. Of three sites it is on the one that is lowest at a charge of 0, by 0.02 and 0.14 eV in PBEsol. Its other charges were started only there, and on another site its levels may differ.", "Aligned by the mean electrostatic potential, HSE06's valence-band top lies 0.27 eV below r²SCAN's, and its conduction-band bottom 0.16 eV above r²SCAN's, whose gap is 1.08 eV with the supercell's settings. These values leave out spin–orbit coupling, which narrows the ground state's gap by 0.10 eV. Unless it is said below, a deep level stays put while those edges move, so its depth changes by that edge's shift.", "The level (−1/−2) is shallow: no deeper state of its hole was found by a search that began in PBEsol, and a hydrogen-like model with a calculated band mass of 1.5 free-electron masses binds it by roughly 0.16 eV. No positive state was found to be stable in the gap (though the crossing (+2/0) lies only 0.38 eV inside the valence band). At a charge of 0 the hole has a wide orbital made of the band's own states, so that hole's energy is counted from the valence-band top, and moves with it from r²SCAN to HSE06. It isn't clear whether one of its orbitals shifts with a band edge from r²SCAN to HSE06, which leaves its formation energy and its level (−1/−2) unsettled.", "At a charge of 0, it has 1 Ir at 2.06 Å, 2 Ta at 2.07 to 2.10 Å and 1 Mg at 3.09 Å, where Sb had 4 Ir at 2.64 to 2.72 Å, 2 Mg at 3.00 to 3.05 Å and 3 Ta at 3.09 to 3.14 Å (of which 1 Mg is now 4.28 Å away, 1 Ta is now 4.43 Å away and 3 Ir are now 3.08 to 4.24 Å away), and lies 1.7 Å off the site. At a charge of −2, it has 1 Ir at 2.06 Å, 2 Ta at 2.08 to 2.15 Å and 1 Mg at 2.11 Å, where Sb had 4 Ir at 2.64 to 2.72 Å, 2 Mg at 3.00 to 3.05 Å and 3 Ta at 3.09 to 3.14 Å (of which 1 Mg is now 3.30 Å away, 2 Ta are now 3.92 to 4.61 Å away and 3 Ir are now 3.03 to 4.46 Å away), and lies 1.8 Å off the site, and one Mg atom has moved 2.7 Å towards the defect's site. At a charge of −4, it has 2 Ta at 2.04 Å, 1 Ir at 2.06 Å and 1 Mg at 2.10 Å, where Sb had 4 Ir at 2.64 to 2.72 Å, 2 Mg at 3.00 to 3.05 Å and 3 Ta at 3.09 to 3.14 Å (of which 1 Mg is now 4.58 Å away, 2 Ta are now 3.92 to 4.64 Å away and 3 Ir are now 3.23 to 4.47 Å away), and lies 1.9 Å off the site, and one Mg atom has moved 2.8 Å towards the defect's site.", "At a charge of +2 it or the atoms near it can rearrange, but the best such structure that was found misses being stable by 0.77 eV where it comes nearest: it has 1 Ir at 1.86 Å and 2 Mg at 2.18 to 2.20 Å, where Sb had 4 Ir at 2.64 to 2.72 Å, 2 Mg at 3.00 to 3.05 Å and 3 Ta at 3.09 to 3.14 Å (of which 3 Ta are now 3.55 to 4.59 Å away and 3 Ir are now 3.26 to 4.16 Å away), and lies 1.7 Å off the site.", "At a charge of −4 the defect can capture a hole from the valence-band top, which frees 0.84 eV. The atoms then move, by 1.4 amu^½ Å in mass-weighted distance, and give 0.07 eV to phonons, so the emission peaks at 0.76 eV. They relax too little within the cell for the phonons' energy to be told from noise, but by a classical estimate the band is 0.14 eV wide at half its height at 300 K. As it came, that energy is 31 meV, for a Huang–Rhys factor of 2.3, which is only for information. The two states' parabolas cross 2.1 eV up, which is the classical barrier to capture without light. Any error in HSE06's gap passes into these energies. This capture is at the level (−3/−4), 0.84 eV above the valence-band top and 0.69 eV below the conduction-band bottom. That isn't among the levels above, since the state at a charge of −3 misses being stable by 0.12 eV where it comes nearest. In that state, with one unpaired electron and 64% of the atoms' spin on four Ta and two Ir, it has 2 Ta at 2.06 Å, 1 Ir at 2.06 Å and 1 Mg at 2.09 Å, where Sb had 4 Ir at 2.64 to 2.72 Å, 2 Mg at 3.00 to 3.05 Å and 3 Ta at 3.09 to 3.14 Å (of which 1 Mg is now 4.57 Å away, 2 Ta are now 3.92 to 4.64 Å away and 3 Ir are now 3.22 to 4.46 Å away), and lies 1.9 Å off the site, and one Mg atom has moved 2.8 Å towards the defect's site. With so little relaxation the barrier can't be told from noise either. In our tests in GaN, this method's emission peaks were 0.15 to 0.9 eV too low.", "The spin isn't settled, since with two unpaired electrons the charge of 0 lies only about 0.10 eV higher than with none. This method can miss carriers that trap themselves on low-spin Co in its oxides, so it may miss one on Ir here, and a shallow level may in truth be deep.", "These numbers aren't settled, and are only for information. With the Fermi level at the valence-band top, the formation energy came out at 7.50 eV at a charge of +2, 7.84 eV at +1 and 7.01 eV at −2. Counted from the valence-band top, the runs put the level (−1/−2) at 0.16 eV and the level (−2/−4) at 0.95 eV. In mid-gap the formation energy came out at 5.49 eV.", "The size correction reaches 2.0 eV, so the energy at a charge of −4 is less sure. Each charge's spin was chosen at a k-point that splits degenerate levels, and in PBEsol unless another came close there, so a higher one may be the true one. An electron that might trap itself beside it wasn't sought. Only the nearest neighbours are listed, so longer bonds may be left out.", "The remaining notes are on the crystal's structure and ground state.", "Without spin–orbit coupling, a narrow gap in r²SCAN of a compound of Sb, Te, Hg or Tl can be too wide as well as too narrow."], "on_the_method": {"known_error": "This sort of defect wasn't checked systematically, but donors' levels deeper than 0.1 eV were 0.4 eV from measured ones on average, and anion vacancies' 0.6 eV; formation energies were 0.5 eV off for Schottky and Frenkel pairs, nearly all in halides, and a like calculation of neutral oxygen vacancies was 0.8 eV off."}}, "run_times": {"this_property": ["Our DFT code, r²SCAN single point (18 atoms, 3×3×3 k-mesh): 22 s on 4 vCPUs (Intel Xeon).", "Our DFT code, HSE06 single point with band energies (18 atoms, 36 k-points, bands at 2 k-points): 4.2 min on 16 vCPUs (Intel Xeon).", "Our DFT code, r²SCAN single point with band energies (18 atoms, 63 k-points, bands at 4 k-points): 38 s on 4 vCPUs (Intel Xeon).", "Our DFT code, r²SCAN DFPT Γ-point phonons, permittivity and Born charges with their ground state (18 atoms, 4×4×4 k-mesh, further k-points of its own for the field's response): 5.5 min on 16 vCPUs (Intel Xeon).", "pydefect, finite-size charge corrections, 37 runs: 2 to 3 s each on 4 vCPUs (AMD EPYC), summing to 81 s.", "Its runs, timed or not, include those on the perfect crystal, and any on an element, but not those behind its hull of competing phases."]}}